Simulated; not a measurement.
{"formula": "C3H7NO", "space_group": "P-1", "property": "spin–orbit splittings at the band edges", "method": {"name": "r²SCAN with spin–orbit coupling", "program": "dft", "known_error": "In our tests on 11 semiconductors with no atom heavier than tellurium, r²SCAN's split-off energies were typically 5% under the measured ones (in Carrier and Wei, arXiv:cond-mat/0403409), while its gaps are usually too narrow, and its spin splittings have had only one test against measurement (Sakano et al., arXiv:1205.3005)."}, "notes": ["The bands, and so the gap, were made self-consistent with spin–orbit coupling, with no atom moved.", "The crystal has an inversion, which with time reversal keeps every level twofold, so no band's spins are split.", "Coordinates of k are in the reciprocal axes of the conventional cell.", "The remaining notes are on the crystal's structure and ground state.", "In a crystal of molecules, the gap in r²SCAN+rVV10 was typically 35 to 45% narrower than by G₀W₀ in our tests."], "structure": {"cell": {"a": 5.857, "b": 6.726, "c": 10.213, "alpha": 76.77, "beta": 87.73, "gamma": 75.94}, "sites": [["C", "2i", 0.1245, 0.2665, 0.3593], ["C", "2i", 0.1504, 0.1656, 0.6045], ["C", "2i", 0.2352, 0.6823, 0.5127], ["C", "2i", 0.2927, 0.8323, 0.9189], ["C", "2i", 0.3173, 0.3273, 0.9785], ["C", "2i", 0.3544, 0.7808, 0.1637], ["H", "2i", -0.001, 0.3368, 0.2741], ["H", "2i", 0.0742, 0.0433, 0.6663], ["H", "2i", 0.1419, 0.2869, 0.6613], ["H", "2i", 0.1466, 0.7552, 0.9367], ["H", "2i", 0.2003, 0.7141, 0.18], ["H", "2i", 0.2225, 1.0025, 0.9026], ["H", "2i", 0.2708, 0.3419, 0.0821], ["H", "2i", 0.284, 0.5545, 0.4596], ["H", "2i", 0.3061, 0.8139, 0.4591], ["H", "2i", 0.3014, 0.947, 0.168], ["H", "2i", 0.3131, 0.6294, 0.6136], ["H", "2i", 0.3327, 0.0965, 0.5843], ["H", "2i", 0.3879, 0.7968, 0.8298], ["H", "2i", 0.4874, 0.6987, 0.2415], ["O", "2i", 0.1695, 0.3844, 0.8862], ["O", "2i", 0.3384, 0.2118, 0.3432], ["N", "2i", 0.0183, 0.2514, 0.479], ["N", "2i", 0.4528, 0.7573, 0.0342]], "relaxed_in": "r²SCAN+rVV10", "starting_structure": "a measured one from the Crystallography Open Database"}, "values": {"r²SCAN_gap_without_the_coupling_eV": 4.69, "r²SCAN_gap_with_the_coupling_eV": 4.69, "valence_top_at": "near k = (0.04, 0, −0.33)", "conduction_bottom_at": "zone-boundary point k = (0.5, 0.5, 0.5)", "valence_spin_splitting_meV": 0, "valence_spin_splitting_coefficient_α_eV_Å": 0, "conduction_spin_splitting_meV": 0, "conduction_spin_splitting_coefficient_α_eV_Å": 0}, "ground_state": {"method": "r²SCAN+rVV10", "program": "dft", "energy_above_hull_meV_per_atom": 136, "magnetic_order": "none"}, "notes_on_the_results": {"notes": ["Without the coupling, neither edge is a threefold level that lies clear of the other bands, so no split-off energy is given.", "The remaining notes are on the crystal's structure and ground state.", "Its volume ends 7% smaller than in the measured structure from which it began. The calculation leaves out thermal and zero-point expansion."]}, "run_times": {"this_property": ["r²SCAN single point, 2 runs (48 atoms): 6 s (24 k-points) and 20 s (120 k-points) on 16 vCPUs.", "r²SCAN single point with band energies, 2 runs (48 atoms, 24 k-points): 6 s (bands at 30 k-points) and 16 s (bands at 108 k-points) on 16 vCPUs (AMD EPYC).", "r²SCAN+SOC single point with band energies (48 atoms, 24 k-points, with a search for the band edges over many further k-points): 13 s on 16 vCPUs (AMD EPYC).", "Together these used 16 vCPU-minutes."]}}